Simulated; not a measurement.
{"formula": "SbI3", "space_group": "R-3", "property": "point defect", "of": {"defect": "Sn on Sb's site"}, "method": {"name": "r²SCAN+rVV10 supercell at one k-point, searched from several starting structures in PBEsol, corrected for its size, and set against HSE06's band edges", "program": "VASP 6.6.1, with our DFT code for the band edges and the permittivity, and pydefect 0.10.1 for the correction", "known_error": "Twenty donors' levels were 0.15 eV from measured ones on average, but the seven deeper than 0.1 eV were 0.4 off and the worst 1.4, and localised holes were up to 0.8 eV too deep; formation energies were 0.5 eV off for Schottky and Frenkel pairs, nearly all in halides, and a like calculation of neutral oxygen vacancies was 0.8 eV off."}, "notes": ["Charges from +1 to −1 were calculated, in a supercell of 48 atoms whose images lie 13.3 Å apart. There, at one mean-value k-point, away from Γ, VASP relaxed nine defect structures with PBEsol, and then, with r²SCAN+rVV10, the best at each charge that the defect held. A relaxation stops, often at its first step in the second functional, once it is predicted to gain under 4 meV more in the first or 8 meV in the second, and that gain is counted. One that runs out of steps may have up to 50 meV left. The size correction (after Kumagai and Oba) uses a static permittivity of 7 to 22 by axis.", "The remaining notes are on the crystal's structure and ground state.", "The gap of a halide in r²SCAN+rVV10 is typically 25 to 35% too narrow, by our tests.", "With spin–orbit coupling a gap in r²SCAN+rVV10 is usually too narrow, so it needn't be nearer the real one than the gap without."], "caution": "Some of these results are doubtful; see the notes after them.", "structure": {"cell": {"a": 7.424, "c": 20.703}, "sites": [["Sb", "6c", 0, 0, 0.1683], ["I", "18f", 0.0058, 0.3366, 0.919]], "relaxed_in": "r²SCAN+rVV10", "starting_structure": "a measured one from the Crystallography Open Database"}, "values": {"host_band_gap_eV": 2.61, "stable_charges": [1, 0, -1], "transition_levels": [{"charges": "+1/0", "above_valence_band_eV": null, "below_conduction_band_eV": null}, {"charges": "0/-1", "above_valence_band_eV": 0.91, "below_conduction_band_eV": 1.7, "kind": "hole localised at the defect"}], "formation_energy_with_fermi_level_at_valence_band_top_eV": {"+1": -0.12, "0": 0.42, "-1": 1.33}, "formation_energy_with_fermi_level_in_mid_gap_eV": 0.03, "growth_for_these_energies": {"chemical_potentials_from_elements_at_0_K_eV": {"Sn": -0.58, "Sb": 0.0}, "in_equilibrium_with": ["elemental Sb", "solid SnI₂ from the Materials Project"]}, "unpaired_electrons": {"+1": 0, "0": 1, "-1": 0}}, "ground_state": {"method": "r²SCAN+rVV10", "program": "our DFT code", "energy_above_hull_meV_per_atom": 0, "magnetic_order": "none"}, "notes_on_the_results": {"notes": ["Aligned by the mean electrostatic potential, HSE06's valence-band top lies 0.23 eV below r²SCAN+rVV10's, and its conduction-band bottom 0.14 eV above r²SCAN+rVV10's, whose gap is 2.25 eV with the supercell's settings. These values leave out spin–orbit coupling, which narrows the ground state's gap by 0.41 eV. Unless it is said below, a deep level stays put while those edges move, so its depth changes by that edge's shift.", "The level (+1/0) isn't settled, since if the localised hole comes out too deep, it comes out too near the valence band. The crossing (+1/−1) doesn't depend on that, and lies 0.73 eV above the valence-band top. At the level (0/−1) the hole is localised on a single Sn (one with 6 I neighbours). Its energy is taken from the orbital that it empties, in the distorted cell with that orbital filled, since r²SCAN would spread it out, and moves with the valence-band top from r²SCAN to HSE06. In our tests holes that spread this far over their neighbours came out 0.2 to 0.3 eV too deep in a cell of the usual size.", "At a charge of −1, it has 6 I at 3.10 to 3.18 Å, where Sb had 6 I at 3.00 to 3.07 Å. At a charge of +1, it has 6 I at 2.88 to 2.95 Å, where Sb had 6 I at 3.00 to 3.07 Å. At a charge of 0 the defect has the localised hole. 33% of its orbital is on one Sn, with 57% in all on six I nearby. The Sn's 6 bonds to I, of 3.10 to 3.18 Å, shorten by between 0.11 and 0.14 Å.", "By these energies the crystal can't form from I₂ at 1000 K and 1 bar (−1.06 eV for I), so the growth that needs the least of that gas is taken, whether or not it is the best.", "The following capture's numbers are only for information, and aren't settled, since the carrier is loosely trapped, and in GaN such a one's emission came out 0.8 eV too low. At a charge of 0 the defect can capture an electron from the conduction-band bottom, which frees 1.70 eV. The atoms then move, by 4.4 amu^½ Å in mass-weighted distance, and give 0.47 eV to phonons, so the emission peaks at 1.24 eV. Of that relaxation, 0.15 eV is the correction for the cell's size, mostly for the ions' polarisation beyond it. The motion and its forces are only those within the cell. By the forces that set off that motion, the phonons' mean energy is 14 meV, and so the Huang–Rhys factor is 33. That makes the band 0.19 eV wide at half its height in the cold, and 0.37 eV at 300 K. The two states' parabolas cross 0.82 eV up, which is the classical barrier to capture without light. Any error in HSE06's gap passes into these energies.", "Whether the perfect crystal traps a hole as deeply isn't known.", "These numbers aren't settled, and are only for information. Counted from the valence-band top, the runs put the level (+1/0) at 0.54 eV.", "With the Fermi level less than 0.12 eV above the valence-band top, or less than 1.28 eV below the conduction-band bottom, its energy is below zero, so it would form until it had pushed the Fermi level back.", "The charge 0 is stable by only 0.19 eV, which is within this method's error, so it may not be stable at all. Only the nearest neighbours are listed, so longer bonds may be left out. HSE06 often makes so wide a gap too narrow, by a few tenths of an eV or, in the widest, by over 2 eV, so levels may lie further from one edge or both than is given, and one just inside the true gap may be missed. The edges' error also passes into the formation energies of charged states, and of those with a shallow or localised carrier."]}, "run_times": {"this_property": ["Our DFT code, r²SCAN single point, 2 runs (8 atoms): 9 s (3×3×3 k-mesh) and 13 s (5×5×5 k-mesh) on 4 vCPUs (AMD EPYC).", "Our DFT code, r²SCAN single point with band energies, 3 runs (8 atoms, 3×3×3 k-mesh): from 11 s (bands at 15 k-points) to 17 s (bands at 51 k-points) on 4 vCPUs (AMD EPYC), summing to 43 s.", "Our DFT code, HSE06 single point with band energies (8 atoms, 3×3×3 k-mesh, bands at 6 k-points): 50 s on 16 vCPUs (AMD EPYC).", "Our DFT code, r²SCAN single point with band energies (8 atoms, 4×4×4 k-mesh, bands at 4 k-points): 12 s on 4 vCPUs (AMD EPYC).", "Our DFT code, r²SCAN DFPT Γ-point phonons, permittivity and Born charges with their ground state (8 atoms, 4×4×4 k-mesh, further k-points of its own for the field's response): 23 s on 16 vCPUs (AMD EPYC).", "pydefect, finite-size charge corrections, 15 runs: 2 to 3 s each on 4 vCPUs (Intel Xeon), summing to 34 s.", "Its runs, timed or not, include those on the perfect crystal, and any on an element, but not those behind its hull of competing phases."]}}